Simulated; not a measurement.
{"formula": "TiSe5", "space_group": "Cmcm", "property": "one free layer's structure and bands, and the energy to peel it off the crystal", "method": {"name": "r²SCAN+rVV10", "program": "dft", "known_error": "In our tests its exfoliation energies lay within the wide scatter of measurements for three crystals and 35% under the one measurement for a fourth, and of gapless layers only graphene has been compared, whose work function it put 0.3 eV too low."}, "notes": ["The layer's values leave out spin–orbit coupling.", "The shortest contact between the crystal's layers is Se–Se.", "The layer was relaxed with about 14 Å of vacuum between its images, keeping its symmetry, and wasn't tested for distortions or unstable vibrations. Its cell is converged to about 0.3% by its stress, with any steps made between relaxations in fixed cells.", "The space group and the ground state are the bulk crystal's, as are the sizes of the errors in the later notes, though their warnings about the method hold for the layer too."], "caution": "The crystal's structure or ground state is in some doubt; see the notes after the results.", "values": {"exfoliation_energy_meV_per_Å2": 17.6, "exfoliation_energy_meV_per_atom": 64, "layer_band_gap_eV": 0.0, "layer_work_function_eV": 4.79, "layer_magnetic_order": "none", "layer_thickness_between_outermost_nuclei_Å": 4.87, "layer_strain_when_freed_percent": {"least": 0.0, "greatest": 0.3}, "layer_spacing_in_the_crystal_Å": 6.73, "shortest_contact_between_layers_Å": 3.91}, "structure": {"free_layer": {"layer_group_in_its_standard_setting": "pmmn", "cell": {"a": 3.564, "b": 12.217, "gamma": 90.0}, "columns": ["element", "x", "y", "height_Å"], "atoms": [["Ti", 0.75, 0.25, -0.913], ["Ti", 0.25, 0.75, 0.913], ["Se", 0.25, 0.1546, -2.436], ["Se", 0.25, 0.3454, -2.436], ["Se", 0.75, 0.75, -1.011], ["Se", 0.25, 0.5635, -0.457], ["Se", 0.25, 0.9365, -0.457], ["Se", 0.75, 0.0635, 0.457], ["Se", 0.75, 0.4365, 0.457], ["Se", 0.25, 0.25, 1.011], ["Se", 0.75, 0.6546, 2.436], ["Se", 0.75, 0.8454, 2.436]], "relaxed_in": "r²SCAN+rVV10"}, "bulk_crystal": {"cell": {"a": 3.565, "b": 13.451, "c": 12.182}, "sites": [["Ti", "4c", 0, 0.1819, 0.25], ["Se", "4c", 0, 0.825, 0.25], ["Se", "8f", 0, 0.2841, 0.0634], ["Se", "8f", 0, 0.4314, 0.6543]], "relaxed_in": "r²SCAN+rVV10", "starting_structure": "a calculated one, made by putting other elements into a structure from the Materials Project or the Crystallography Open Database and relaxing it with the learned potential PET-OMat"}}, "ground_state": {"method": "r²SCAN+rVV10", "program": "dft", "energy_above_hull_meV_per_atom": 4, "magnetic_order": "none"}, "notes_on_the_results": {"notes": ["The layer's bands touch or nearly do, so in this method any gap is under 0.05 eV.", "The remaining notes are on the crystal's structure and ground state.", "The ground state's bands, in r²SCAN+rVV10, touch or overlap only slightly, and that functional can close a real gap."]}, "run_times": {"this_property": ["r²SCAN+rVV10 single point, 7 runs (12 atoms): from 28 s to 66 s (both of those: 800 k-points) on 16 vCPUs (AMD EPYC), summing to 5.1 min.", "r²SCAN+rVV10 single point (12 atoms, 27 k-points, cell with vacuum): 47 s on 4 vCPUs (AMD EPYC).", "r²SCAN+rVV10 relaxation in a fixed cell, 4 runs (12 atoms, 80 k-points, cell with vacuum): from 63 s (5 steps) to 72 s (4 steps) on 16 vCPUs (AMD EPYC), summing to 4.6 min.", "r²SCAN+rVV10 single point with band energies, 3 runs (12 atoms, 27 k-points, cell with vacuum): from 17 s (bands at 17 k-points) to 61 s (bands at 57 k-points) on 16 vCPUs, summing to 1.8 min.", "r²SCAN+rVV10 single point with band energies (12 atoms, 27 k-points, bands at 4 k-points, cell with vacuum): 50 s on 4 vCPUs (AMD EPYC).", "Together these used 3.2 vCPU-hours."]}}